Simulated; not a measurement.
{"formula": "Ti2W3Si4", "space_group": "P2_1/c", "property": "relaxed structure and formation energy", "method": {"name": "r²SCAN", "program": "our DFT code", "known_error": "On alloys and other crystals with few anions or none in our tests, it missed measured formation enthalpies by 0.05 eV per atom and volumes by 1.5% on average. Its competing phases and elements may have used any of our builds. Put on one zero, their energies agreed within 0.13 meV per atom in nine of ten, but about one magnetic run in fifty ended in another state."}, "notes": ["A learned potential took the relaxation's first steps, and DFT finished it. No distortion of lower symmetry was looked for, except any that an order of spins or orbitals brings, so the crystal may be unstable against one.", "The values with spin–orbit coupling rest on a further run, with no atom moved. All the others leave it out. In our tests on six compounds, our DFT code and VASP differed by 0.01 eV per atom on average in the coupling's effect on the formation energy.", "The hull is built from a list of measured and predicted phases of these elements, in the same method. Most of those were relaxed by a learned potential and then loosely by DFT, which in a few left the potential's cell as it was.", "In our tests the cohesive energies of 22 transition metals missed by 0.4 eV per atom on average, and a compound carries its elements' errors in proportion.", "The states at the Fermi level are averaged over about 0.1 eV.", "A label such as W1 counts that element's sites, in the structure's order.", "The formation energy is relative to ω-Ti (lower in r²SCAN than its usual form), bcc W and diamond Si.", "Our list of phases has no other structure of this formula, so none was compared."], "values": {"formation_energy_eV_per_atom": -0.419, "energy_above_hull_meV_per_atom": 75, "cohesive_energy_eV_per_atom": 6.19, "band_gap_eV": 0.0, "states_at_fermi_level_per_eV_per_atom": 0.58, "unenhanced_sommerfeld_coefficient_mJ_per_K2_per_mol_of_atoms": 1.36, "density_g_per_cm3": 9.55, "volume_Å3_per_atom": 14.68, "magnetic_order": "none", "formation_energy_with_spin_orbit_eV_per_atom": -0.404, "band_gap_with_spin_orbit_eV": 0.0, "states_at_fermi_level_with_spin_orbit_per_eV_per_atom": 0.58, "dimensions_of_bonding": 3, "is_polar": false, "nearest_neighbours_Å": {"Si–Si": 2.41, "W–Si": 2.43, "Ti–Si": 2.59}, "neighbours": {"Ti": "7 Si at 2.59 to 2.83 Å, 8 W at 3.08 to 3.55 Å and 3 Ti (1 at 3.20 and 2 at 3.41 Å)", "W1": "6 Si (2 at 2.55, 2 at 2.58 and 2 at 2.61 Å), 4 W (2 at 2.89 and 2 at 2.91 Å) and 4 Ti (2 at 3.09 and 2 at 3.13 Å)", "W2": "6 Si at 2.43 to 2.56 Å, 4 W (1 at 2.89, 1 at 2.91 and 2 at 3.38 Å) and 6 Ti at 3.08 to 3.55 Å", "Si1": "1 Si at 2.41 Å, 5 W at 2.49 to 2.58 Å and 3 Ti (2 at 2.65 and 1 at 2.83 Å)", "Si2": "4 W at 2.43 to 2.61 Å, 1 Si at 2.47 Å and 4 Ti at 2.59 to 2.83 Å"}, "lowest_mixture_of_other_formulas": [{"formula": "Ti2WSi2", "space_group": "P4/mbm", "share_of_atoms": 0.556, "formation_energy_eV_per_atom": -0.7, "structure_is_from": "Alexandria"}, {"formula": "W3Si4", "space_group": "I4/mmm", "share_of_atoms": 0.311, "formation_energy_eV_per_atom": -0.27, "structure_is_from": "Alexandria"}, {"formula": "W2Si", "space_group": "Fddd", "share_of_atoms": 0.133, "formation_energy_eV_per_atom": -0.158, "structure_is_from": "OQMD"}], "energy_above_that_mixture_meV_per_atom": 75}, "structure": {"cell": {"a": 6.553, "b": 6.652, "c": 6.422, "beta": 109.26}, "sites": [["Ti", "4e", 0.3117, 0.1648, 0.4401], ["W", "2a", 0, 0, 0], ["W", "4e", 0.2544, 0.6696, 0.2519], ["Si", "4e", -0.0126, 0.6322, 0.8677], ["Si", "4e", 0.4198, 0.5353, 0.6457]], "relaxed_in": "r²SCAN", "before_relaxation": {"source": "a guess, made by putting other elements into a known structure and scaling its cell", "space_group": "P2_1/c", "cell": {"a": 6.552, "b": 6.605, "c": 6.458, "beta": 109.26}, "sites": [["Ti", "4e", 0.3077, 0.1693, 0.4366], ["W", "2a", 0, 0, 0], ["W", "4e", 0.2558, 0.663, 0.2501], ["Si", "4e", 0.0013, 0.6312, 0.8696], ["Si", "4e", 0.4159, 0.5429, 0.6389]]}}, "notes_on_the_results": {"notes": ["No lower state came from starting with parallel or opposed spins."]}, "run_times": {"relaxation_and_ground_state": ["The learned potential PET-MAD, first guess at the structure, which DFT may not use (18 atoms): 12 s on 4 vCPUs (AMD EPYC).", "Our DFT code, r²SCAN single point (18 atoms, 36 k-points, spin-polarised): 16 s on 4 vCPUs (AMD EPYC).", "Our DFT code, r²SCAN single point, 11 runs: from 9 s (18 atoms, 150 k-points, light settings) to 33 s (36 atoms, 72 k-points, spin-polarised, light settings) on 16 vCPUs, summing to 3.2 min.", "Our DFT code, r²SCAN relaxation (18 atoms, 144 k-points, 6 steps): 22 s on 16 vCPUs (Intel Xeon).", "Our DFT code, r²SCAN single point with band energies (18 atoms, 180 k-points, bands at 262 k-points): 22 s on 16 vCPUs (Intel Xeon).", "Our DFT code, r²SCAN single point with density of states (18 atoms, 72 k-points, 576-point k-mesh for the density of states): 18 s on 16 vCPUs (Intel Xeon).", "Our DFT code, r²SCAN+SOC single point with density of states (18 atoms, 72 k-points, 576-point k-mesh for the density of states): 57 s on 16 vCPUs (AMD EPYC).", "Together these used 86 vCPU-minutes."]}}